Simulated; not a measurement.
{"formula": "Mg2Ag6Al", "space_group": "P4_2/mnm", "property": "electric field gradients and quadrupole couplings", "method": {"name": "r²SCAN", "program": "dft", "known_error": "In our tests on 74 crystals, 83 quadrupole couplings of various elements lay typically 10% from the measured ones, and within 25% four times in five, though small ones can be far off."}, "notes": ["The gradients are for atoms at rest. Vzz is the tensor's principal value of largest size. A coupling is the size of eQVzz/h, for the isotope's tabulated quadrupole moment Q (Stone, IAEA, INDC(NDS)-0833, 2021). A site's number counts its element's sites in the structure's order."], "caution": "Some of these results are doubtful; see the notes after them.", "values": {"sites": {"Mg": {"Vzz_1e21_V_per_m2": -0.1, "asymmetry": 0.28, "isotope": "25Mg", "quadrupole_coupling_size_MHz": 0.488, "highest_NQR_line_MHz": 0.144}, "Ag1": {"Vzz_1e21_V_per_m2": null}, "Ag2": {"Vzz_1e21_V_per_m2": 1.98, "asymmetry": 0.49}, "Al": {"Vzz_1e21_V_per_m2": -1.04, "asymmetry": 0.29, "Vzz_axis": "along c", "isotope": "27Al", "quadrupole_coupling_size_MHz": 3.68, "highest_NQR_line_MHz": 1.09}}}, "structure": {"cell": {"a": 8.412, "c": 4.353}, "sites": [["Mg", "4f", 0.3024, 0.3024, 0], ["Ag", "4g", 0.3678, 0.6322, 0], ["Ag", "8i", 0.0275, 0.6688, 0], ["Al", "2a", 0, 0, 0]], "relaxed_in": "r²SCAN", "starting_structure": "a calculated one from the Alexandria database"}, "ground_state": {"method": "r²SCAN", "program": "dft", "energy_above_hull_meV_per_atom": 2, "magnetic_order": "none"}, "notes_on_the_results": {"notes": ["In 10²¹ V/m², Vzz comes out as +0.89 (asymmetry 0.79) at Ag1. That isn't given as a value, since it changes much with the k-points.", "At Al, a coarser mesh of k-points changes the gradient by 6%.", "By Löwdin's projections, Al's p orbital along the axis of Vzz holds 1.08 electrons, and the two across it 1.03 each on average. These counts move charge from anions to cations, so they compare only between sites with like neighbours, and to about 0.03 electron. In our tests an imbalance of under 0.2 electron followed the gradient poorly.", "At Mg and Ag2, a coarser mesh of k-points may change the gradient by up to a quarter, or by 0.04 × 10²¹ V/m² where it is small."]}, "run_times": {"this_property": ["r²SCAN single point with electric field gradients, 2 runs (18 atoms): 11 s (300 k-points) and 18 s (648 k-points) on 16 vCPUs (AMD EPYC).", "r²SCAN single point (18 atoms, 300 k-points): 16 s on 16 vCPUs (AMD EPYC).", "Together these used 12 vCPU-minutes."]}}